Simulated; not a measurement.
{"formula": "Rb2AgZnF6", "space_group": "I4/mmm", "property": "relaxed structure and formation energy", "method": {"name": "r²SCAN", "program": "dft", "known_error": "On oxides and halides in our tests, it missed measured formation enthalpies by 0.07 eV per atom and volumes by 1% on average. Its competing phases and elements may have used any of our builds. Put on one zero, their energies agreed within 0.13 meV per atom in nine of ten, but about one magnetic run in fifty ended in another state."}, "notes": ["A learned potential took the relaxation's first steps, and DFT finished it. No distortion of lower symmetry was looked for, except any that an order of spins or orbitals brings, so the crystal may be unstable against one.", "The hull is built from a list of measured and predicted phases of these elements, in the same method. Most of those were relaxed by a learned potential and then loosely by DFT, which in a few left the potential's cell as it was.", "In our tests the cohesive energies of 22 transition metals missed by 0.4 eV per atom on average, and a compound carries its elements' errors in proportion.", "A label such as F1 counts that element's sites, in the structure's order.", "The formation energy is relative to bcc Rb, fcc Ag, hcp Zn and F₂ molecules.", "Our list of phases has no other structure of this formula, so none was compared.", "Its gap is called direct or indirect in the zone of the magnetic cell, which is twice as large as the crystal's primitive cell and folds its bands.", "r²SCAN can choose the wrong magnetic order, or give one to a crystal that really has none."], "caution": "Some of these results are doubtful; see the notes after them.", "values": {"formation_energy_eV_per_atom": -2.431, "energy_above_hull_meV_per_atom": 11, "cohesive_energy_eV_per_atom": 3.54, "band_gap_eV": 0.57, "gap_is_direct": false, "least_direct_gap_eV": 0.74, "density_g_per_cm3": 4.93, "volume_Å3_per_atom": 15.44, "magnetic_order": "antiferromagnetic", "kind_of_order_is_decided_in_this_method": true, "net_moment_μB_per_formula_unit": 0.0, "dimensions_of_bonding": 3, "is_polar": false, "nearest_neighbours_Å": {"Zn–F": 1.94, "Ag–F": 2.12, "Rb–F": 2.97}, "neighbours": {"Rb": "12 F (4 at 2.97 and 8 at 3.04 Å) [RbF₁₂ cuboctahedron]", "Ag": "6 F (4 at 2.12 and 2 at 2.48 Å) [AgF₆ octahedron, uneven bonds]", "Zn": "6 F (2 at 1.94 and 4 at 2.06 Å) [ZnF₆ octahedron]", "F1": "1 Zn at 1.94 Å, 1 Ag at 2.48 Å (Zn–F–Ag 180°) and 4 Rb at 2.97 Å", "F2": "1 Zn at 2.06 Å, 1 Ag at 2.12 Å (Zn–F–Ag 180°) and 4 Rb at 3.04 Å"}, "shortest_distances_of_other_pairs_Å": {"Rb–Ag": 3.69, "Rb–Zn": 3.69}, "lowest_mixture_of_other_formulas": [{"formula": "RbAgF3", "space_group": "I4/mcm", "share_of_atoms": 0.5, "formation_energy_eV_per_atom": -2.067, "structure_is_from": "the Materials Project"}, {"formula": "RbZnF3", "space_group": "Pm-3m", "share_of_atoms": 0.5, "formation_energy_eV_per_atom": -2.817, "structure_is_by_analogy": true}], "energy_above_that_mixture_meV_per_atom": 11}, "structure": {"cell": {"a": 5.911, "c": 8.837}, "sites": [["Rb", "4d", 0, 0.5, 0.25], ["Ag", "2a", 0, 0, 0], ["Zn", "2b", 0, 0, 0.5], ["F", "4e", 0, 0, 0.2806], ["F", "8h", 0.2536, 0.2536, 0]], "relaxed_in": "r²SCAN", "before_relaxation": {"source": "a calculated one from the Alexandria database", "space_group": "I4/mmm", "cell": {"a": 6.035, "c": 9.017}, "sites": [["Rb", "4d", 0, 0.5, 0.25], ["Ag", "2a", 0, 0, 0], ["Zn", "2b", 0, 0, 0.5], ["F", "4e", 0, 0, 0.2819], ["F", "8h", 0.2538, 0.2538, 0]]}}, "notes_on_the_results": {"notes": ["Through its 6 F, Ag shares corners with 6 Zn. Through its 6 F, Zn shares corners with 6 Ag. That count leaves out Rb.", "Without a U, the gap in r²SCAN of a compound with moments on an open d shell can be several times too narrow."]}, "run_times": {"relaxation_and_ground_state": ["The learned potential PET-MAD, first guess at the structure, which DFT may not use (10 atoms): 11 s on 4 vCPUs (AMD EPYC).", "r²SCAN single point, 10 runs: from 10 s (10 atoms, 75 k-points, light settings) to 49 s (10 atoms, 8×8×8 k-mesh, spin-polarised) on 4 vCPUs (Intel Xeon), summing to 3.4 min.", "r²SCAN single point, 3 runs (20 atoms, spin-polarised): from 8 s (64 k-points, light settings) to 43 s (256 k-points) on 16 vCPUs (Intel Xeon), summing to 75 s.", "r²SCAN relaxation, 2 runs (spin-polarised): 6 s (10 atoms, 5×5×5 k-mesh, 7 steps) and 20 s (20 atoms, 256 k-points, 5 steps) on 16 vCPUs (AMD EPYC).", "r²SCAN single point with band energies, 3 runs (20 atoms, 256 k-points, spin-polarised): from 14 s (bands at 28 k-points) to 20 s (bands at 150 k-points) on 16 vCPUs (AMD EPYC), summing to 53 s.", "Together these used 56 vCPU-minutes."]}}